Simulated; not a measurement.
{"formula": "La2MgPdO6", "space_group": "R-3", "property": "relaxed structure and formation energy", "method": {"name": "r²SCAN", "program": "dft", "known_error": "On oxides and halides in our tests, it missed measured formation enthalpies by 0.07 eV per atom and volumes by 1% on average. Its competing phases and elements may have used any of our builds. Put on one zero, their energies agreed within 0.13 meV per atom in nine of ten, but about one magnetic run in fifty ended in another state."}, "notes": ["A learned potential took the relaxation's first steps, and DFT finished it. No distortion of lower symmetry was looked for, except any that an order of spins or orbitals brings, so the crystal may be unstable against one.", "The hull is built from a list of measured and predicted phases of these elements, in the same method. Most of those were relaxed by a learned potential and then loosely by DFT, which in a few left the potential's cell as it was.", "In our tests the cohesive energies of 22 transition metals missed by 0.4 eV per atom on average, and a compound carries its elements' errors in proportion.", "Through its 9 O, La shares faces with 1 Mg and 1 Pd, edges with 6 La, 3 Mg and 3 Pd, and corners with 6 La. Through its 6 O, Mg shares faces with 2 La, edges with 6 La, and corners with 6 Pd. Through its 6 O, Pd shares faces with 2 La, edges with 6 La, and corners with 6 Mg.", "In our tests on compounds of Rh, Ir, Pd, Pt or Au with oxygen or a halogen, the gap in r²SCAN was typically 30 to 50% narrower than HSE06's, which may itself be too wide."], "structure": {"cell": {"a": 5.637, "c": 13.355}, "sites": [["La", "6c", 0, 0, 0.251], ["Mg", "3a", 0, 0, 0], ["Pd", "3b", 0, 0, 0.5], ["O", "18f", 0.0054, 0.4289, 0.2499]], "relaxed_in": "r²SCAN", "before_relaxation": {"source": "a calculated one from the Open Quantum Materials Database", "space_group": "R-3", "cell": {"a": 5.658, "c": 13.276}, "sites": [["La", "6c", 0, 0, 0.2514], ["Mg", "3a", 0, 0, 0], ["Pd", "3b", 0, 0, 0.5], ["O", "18f", 0.0039, 0.4229, 0.2507]]}}, "values": {"formation_energy_eV_per_atom": -2.699, "energy_above_hull_meV_per_atom": 7, "cohesive_energy_eV_per_atom": 5.77, "band_gap_eV": 2.17, "gap_is_direct": true, "least_direct_gap_eV": 2.17, "density_g_per_cm3": 6.84, "volume_Å3_per_atom": 12.25, "magnetic_order": "none", "dimensions_of_bonding": 3, "is_polar": false, "nearest_neighbours_Å": {"Pd–O": 1.99, "Mg–O": 2.04, "La–O": 2.4}, "neighbours": {"La": "9 O (3 at 2.40, 3 at 2.76 and 3 at 2.81 Å) [3 more O at 3.23 Å]", "Mg": "6 O at 2.04 Å [MgO₆ octahedron]", "Pd": "6 O at 1.99 Å [PdO₆ octahedron]", "O": "1 Pd at 1.99 Å, 1 Mg at 2.04 Å and 3 La (1 at 2.40, 1 at 2.76 and 1 at 2.81 Å)"}, "shortest_distances_of_other_pairs_Å": {"La–Pd": 3.33, "La–Mg": 3.35, "La–La": 3.93, "Mg–Pd": 3.94}, "lowest_mixture_of_other_formulas": [{"formula": "La2O2(O2)", "space_group": "C2/m", "share_of_atoms": 0.35, "formation_energy_eV_per_atom": -3.141, "structure_is_by_analogy": true}, {"formula": "La2Pd2O5", "space_group": "P4_2/m", "share_of_atoms": 0.263, "formation_energy_eV_per_atom": -2.401, "structure_is_from": "the Materials Project"}, {"formula": "Mg6PdO8", "space_group": "Fm-3m", "share_of_atoms": 0.25, "formation_energy_eV_per_atom": -2.51, "structure_is_by_analogy": true}, {"formula": "La2Pd2O7", "space_group": "Fd-3m", "share_of_atoms": 0.138, "formation_energy_eV_per_atom": -2.019, "structure_is_from": "Alexandria"}], "energy_above_that_mixture_meV_per_atom": -64}, "notes_on_the_results": {"notes": ["The formation energy is relative to double hcp La, hcp Mg, fcc Pd (ferromagnetic in r²SCAN, unlike the real metal; the moments lower that metal by about 10 meV per Pd atom) and O₂ molecules.", "The crystal lies 7 meV per atom above another structure of this formula, one from Alexandria in space group P2_1/c. That structure has a formation energy of −2.706 eV per atom and 12.3 Å³ per atom, and is listed with 20 atoms in its primitive cell. On its own mesh of k-points, that structure's gap is 2.1 eV in r²SCAN.", "No moments survive from a start with parallel spins.", "The band gap is direct, at the zone-boundary point k = (0, 0.5, 1). Here k is in the reciprocal axes of the conventional cell."]}, "run_times": {"relaxation_and_ground_state": ["The learned potential PET-MAD, first guess at the structure, which DFT may not use (10 atoms): 14 s on 4 vCPUs (AMD EPYC).", "r²SCAN single point, 2 runs (10 atoms): 7 s (80 k-points, spin-polarised) and 10 s (7×7×7 k-mesh) on 4 vCPUs (AMD EPYC).", "r²SCAN relaxation (10 atoms, 80 k-points, 5 steps): 10 s on 4 vCPUs (AMD EPYC).", "r²SCAN single point with band energies, 2 runs (10 atoms, 4×4×4 k-mesh): 6 s (bands at 9 k-points) and 9 s (bands at 89 k-points) on 4 vCPUs (AMD EPYC).", "Together these used 3.7 vCPU-minutes."]}}